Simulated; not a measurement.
{"formula": "C18H26MgN8O10S2", "space_group": "P-1", "property": "electric field gradients and quadrupole couplings", "method": {"name": "r²SCAN+rVV10", "program": "dft", "known_error": "In our tests on 74 crystals, 83 quadrupole couplings of various elements lay typically 10% from the measured ones, and within 25% four times in five, though small ones can be far off."}, "notes": ["The gradients are for atoms at rest. Vzz is the tensor's principal value of largest size. A coupling is the size of eQVzz/h, for the isotope's tabulated quadrupole moment Q (Stone, IAEA, INDC(NDS)-0833, 2021). A site's number counts its element's sites in the structure's order.", "Our tests had no ²H, and no ¹⁴N in a molecule. Where water or a CH₃, NH₃ or NH₄ group turns, a measured coupling is an average, and can be far smaller.", "The remaining notes are on the crystal's structure and ground state.", "In a crystal of molecules, the gap in r²SCAN+rVV10 was typically 35 to 45% narrower than by G₀W₀ in our tests."], "caution": "Some of these results are doubtful; see the notes after them.", "values": {"sites": {"Mg": {"Vzz_1e21_V_per_m2": -0.62, "asymmetry": 0.94, "isotope": "25Mg", "quadrupole_coupling_size_MHz": 2.97, "highest_NQR_line_MHz": 0.792}, "C1": {"Vzz_1e21_V_per_m2": -1.51, "asymmetry": 0.25}, "C2": {"Vzz_1e21_V_per_m2": 2.53, "asymmetry": 0.3}, "C3": {"Vzz_1e21_V_per_m2": -3.18, "asymmetry": 0.66}, "C4": {"Vzz_1e21_V_per_m2": 3.1, "asymmetry": 0.13}, "C5": {"Vzz_1e21_V_per_m2": 2.6, "asymmetry": 0.33}, "C6": {"Vzz_1e21_V_per_m2": 3.18, "asymmetry": 0.03}, "C7": {"Vzz_1e21_V_per_m2": 3.11, "asymmetry": 0.14}, "C8": {"Vzz_1e21_V_per_m2": 3.18, "asymmetry": 0.26}, "C9": {"Vzz_1e21_V_per_m2": 3.68, "asymmetry": 0.14}, "O1": {"Vzz_1e21_V_per_m2": -13.0, "asymmetry": 0.8, "isotope": "17O", "quadrupole_coupling_size_MHz": 8.03, "highest_NQR_line_MHz": 2.19}, "O2": {"Vzz_1e21_V_per_m2": -14.3, "asymmetry": 0.74, "isotope": "17O", "quadrupole_coupling_size_MHz": 8.85, "highest_NQR_line_MHz": 2.44}, "O3": {"Vzz_1e21_V_per_m2": -13.2, "asymmetry": 0.82, "isotope": "17O", "quadrupole_coupling_size_MHz": 8.15, "highest_NQR_line_MHz": 2.22}, "O4": {"Vzz_1e21_V_per_m2": -11.9, "asymmetry": 0.67, "isotope": "17O", "quadrupole_coupling_size_MHz": 7.37, "highest_NQR_line_MHz": 2.06}, "O5": {"Vzz_1e21_V_per_m2": -12.5, "asymmetry": 0.56, "isotope": "17O", "quadrupole_coupling_size_MHz": 7.72, "highest_NQR_line_MHz": 2.19}, "N1": {"Vzz_1e21_V_per_m2": -7.68, "asymmetry": 0.84, "Vzz_axis": "at 43° to its shortest bond (to C)", "isotope": "14N", "quadrupole_coupling_size_MHz": 3.8, "highest_NQR_line_MHz": 3.64}, "N2": {"Vzz_1e21_V_per_m2": -8.86, "asymmetry": 0.45, "Vzz_axis": "at 54° to its shortest bond (to N)", "isotope": "14N", "quadrupole_coupling_size_MHz": 4.38, "highest_NQR_line_MHz": 3.78}, "N3": {"Vzz_1e21_V_per_m2": -6.5, "asymmetry": 0.49, "Vzz_axis": "at 88° to its shortest bond (to N)", "isotope": "14N", "quadrupole_coupling_size_MHz": 3.21, "highest_NQR_line_MHz": 2.81}, "N4": {"Vzz_1e21_V_per_m2": -8.69, "asymmetry": 0.82, "Vzz_axis": "at 44° to its shortest bond (to N)", "isotope": "14N", "quadrupole_coupling_size_MHz": 4.29, "highest_NQR_line_MHz": 4.11}, "H1": {"Vzz_1e21_V_per_m2": 3.12, "asymmetry": 0.15, "isotope": "2H", "quadrupole_coupling_size_MHz": 0.215, "highest_NQR_line_MHz": 0.17}, "H2": {"Vzz_1e21_V_per_m2": 3.4, "asymmetry": 0.12, "isotope": "2H", "quadrupole_coupling_size_MHz": 0.235, "highest_NQR_line_MHz": 0.184}, "H3": {"Vzz_1e21_V_per_m2": 2.85, "asymmetry": 0.07, "isotope": "2H", "quadrupole_coupling_size_MHz": 0.197, "highest_NQR_line_MHz": 0.151}, "H4": {"Vzz_1e21_V_per_m2": 3.52, "asymmetry": 0.13, "isotope": "2H", "quadrupole_coupling_size_MHz": 0.244, "highest_NQR_line_MHz": 0.191}, "H5": {"Vzz_1e21_V_per_m2": 3.65, "asymmetry": 0.12, "isotope": "2H", "quadrupole_coupling_size_MHz": 0.252, "highest_NQR_line_MHz": 0.197}, "H6": {"Vzz_1e21_V_per_m2": 2.89, "asymmetry": 0.06, "isotope": "2H", "quadrupole_coupling_size_MHz": 0.199, "highest_NQR_line_MHz": 0.153}, "H7": {"Vzz_1e21_V_per_m2": 2.88, "asymmetry": 0.06, "isotope": "2H", "quadrupole_coupling_size_MHz": 0.199, "highest_NQR_line_MHz": 0.152}, "H8": {"Vzz_1e21_V_per_m2": 3.72, "asymmetry": 0.14, "isotope": "2H", "quadrupole_coupling_size_MHz": 0.257, "highest_NQR_line_MHz": 0.201}, "H9": {"Vzz_1e21_V_per_m2": 3.06, "asymmetry": 0.14, "isotope": "2H", "quadrupole_coupling_size_MHz": 0.211, "highest_NQR_line_MHz": 0.166}, "H10": {"Vzz_1e21_V_per_m2": 2.69, "asymmetry": 0.04, "isotope": "2H", "quadrupole_coupling_size_MHz": 0.186, "highest_NQR_line_MHz": 0.141}, "H11": {"Vzz_1e21_V_per_m2": 2.82, "asymmetry": 0.06, "isotope": "2H", "quadrupole_coupling_size_MHz": 0.195, "highest_NQR_line_MHz": 0.149}, "H12": {"Vzz_1e21_V_per_m2": 2.94, "asymmetry": 0.05, "isotope": "2H", "quadrupole_coupling_size_MHz": 0.203, "highest_NQR_line_MHz": 0.155}, "H13": {"Vzz_1e21_V_per_m2": 2.78, "asymmetry": 0.05, "isotope": "2H", "quadrupole_coupling_size_MHz": 0.192, "highest_NQR_line_MHz": 0.146}, "S": {"Vzz_1e21_V_per_m2": -23.8, "asymmetry": 0.86, "isotope": "33S", "quadrupole_coupling_size_MHz": 40.0, "highest_NQR_line_MHz": 22.3}}}, "structure": {"cell": {"a": 6.712, "b": 7.385, "c": 13.131, "alpha": 90.93, "beta": 96.84, "gamma": 101.8}, "sites": [["Mg", "1a", 0, 0, 0], ["C", "2i", 0.0464, 0.4802, 0.7267], ["C", "2i", 0.1722, 0.8728, 0.4063], ["C", "2i", 0.1954, 0.6921, 0.4219], ["C", "2i", 0.2311, 1.0029, 0.4877], ["C", "2i", 0.2835, 0.6415, 0.5158], ["C", "2i", 0.3154, 0.954, 0.5823], ["C", "2i", 0.3445, 0.7744, 0.5953], ["C", "2i", 0.412, 0.4654, 0.8365], ["C", "2i", 0.4254, 0.6511, 0.1424], ["O", "2i", 0.062, 0.2759, 0.9733], ["O", "2i", 0.2247, 0.9427, 0.9144], ["O", "2i", 0.224, 0.0523, 0.1248], ["O", "2i", 0.259, 0.5725, 0.0921], ["O", "2i", 0.47, 0.8167, 0.1766], ["N", "2i", 0.054, 0.6396, 0.7768], ["N", "2i", 0.1135, 0.2992, 0.2631], ["N", "2i", 0.126, 0.553, 0.3423], ["N", "2i", 0.2231, 0.4107, 0.3337], ["H", "2i", 0.0586, 0.6744, 0.0537], ["H", "2i", 0.1427, 0.3674, 0.025], ["H", "2i", 0.1109, 0.9125, 0.3318], ["H", "2i", 0.1918, 0.8299, 0.8705], ["H", "2i", 0.1959, 0.1166, 0.1851], ["H", "2i", 0.2129, 0.1436, 0.4757], ["H", "2i", 0.3032, 0.5007, 0.526], ["H", "2i", 0.323, 0.0321, 0.8822], ["H", "2i", 0.3101, 0.9625, 0.1461], ["H", "2i", 0.3416, 0.4812, 0.9061], ["H", "2i", 0.3635, 0.0556, 0.6455], ["H", "2i", 0.4163, 0.7369, 0.6679], ["H", "2i", 0.4804, 0.6019, 0.812], ["S", "2i", 0.2196, 0.3371, 0.7389]], "relaxed_in": "r²SCAN+rVV10", "starting_structure": "a measured one from the Crystallography Open Database"}, "ground_state": {"method": "r²SCAN+rVV10", "program": "dft", "energy_above_hull_meV_per_atom": 218, "magnetic_order": "none"}, "notes_on_the_results": {"notes": ["By Löwdin's projections, N1's p orbital along the axis of Vzz holds 1.51 electrons, and the two across it 1.14 each on average; N2's p orbital along the axis of Vzz holds 1.46 electrons, and the two across it 1.06 each on average; N4's p orbital along the axis of Vzz holds 1.46 electrons, and the two across it 1.06 each on average. These counts move charge from anions to cations, so they compare only between sites with like neighbours, and to about 0.03 electron. In our tests such counts followed large changes of a gradient, but not always those of about 10%.", "Where the asymmetry is near 1, Vzz's sign and axis say little.", "The remaining notes are on the crystal's structure and ground state.", "Its volume ends 6% smaller than in the measured structure from which it began. The calculation leaves out thermal and zero-point expansion."]}, "run_times": {"this_property": ["r²SCAN+rVV10 single point with electric field gradients (65 atoms, 72 k-points): 44 s on 16 vCPUs (Intel Xeon).", "r²SCAN+rVV10 single point (65 atoms, 72 k-points): 84 s on 16 vCPUs (Intel Xeon).", "Together these used 34 vCPU-minutes."]}}